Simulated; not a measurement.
{"formula": "Cu2Au3Zn4", "space_group": "Immm", "property": "plasma frequency and Fermi velocity", "method": {"name": "r²SCAN", "program": "The DFT code and BoltzTraP2 26.3.1", "known_error": "In our tests on 28 metals, its plasma frequencies missed the measured ones by 13% in the median and were mostly too high, most of all in the magnets Fe and FeSn, at 1.7 and 2.6 times the measured."}, "notes": ["BoltzTraP2 interpolated the bands from 5466 irreducible k-points. The sums over the Fermi surface are at 300 K, without spin–orbit coupling. The plasma frequency is Drude's, unscreened. All electrons are taken to have one mean free path λ, which isn't calculated. Correlations that make electrons heavier are left out."], "structure": {"cell": {"a": 2.861, "b": 7.211, "c": 13.018}, "sites": [["Cu", "4g", 0, 0.3279, 0], ["Au", "2b", 0, 0.5, 0.5], ["Au", "4i", 0, 0, 0.3485], ["Zn", "8l", 0, 0.1775, 0.1679]], "relaxed_in": "r²SCAN", "starting_structure": "a calculated one from the Alexandria database"}, "values": {"plasma_frequency_eV": 7.44, "rms_fermi_velocity_1e5_m_per_s": 10.1, "resistivity_times_mean_free_path_1e-16_ohm_m2": 9.53, "lowest_plasma_frequency_eV": 7.16, "highest_plasma_frequency_eV": 7.61, "resistivity_times_mean_free_path_along_best_axis_1e-16_ohm_m2": 9.13, "resistivity_times_mean_free_path_along_worst_axis_1e-16_ohm_m2": 9.8}, "ground_state": {"method": "r²SCAN", "program": "dft", "energy_above_hull_meV_per_atom": 95, "magnetic_order": "none"}, "notes_on_the_results": {"notes": ["The plasma frequency is 7.61 eV along b, 7.55 along c and 7.16 along a, with a root mean square of 7.44. On their own k-mesh, these sums have 0.31 states per eV and atom at the Fermi level.", "The resistivity times λ is 9.13 × 10⁻¹⁶ Ω m² along a, 9.68 along c and 9.80 along b, with a harmonic mean of 9.53."]}, "run_times": {"this_property": ["r²SCAN single point with band energies (9 atoms, 320 k-points, bands at 100 k-points): 19 s on 4 vCPUs (Intel Xeon).", "r²SCAN single point with band energies, 13 runs (9 atoms, 320 k-points): from 10 s (bands at 320 k-points) to 44 s (bands at 1,093 k-points) on 16 vCPUs, summing to 5.3 min.", "BoltzTraP2, band interpolation and Boltzmann transport, 4 runs (9 atoms, 5 bands): from 9 s (100 irreducible k-points) to 18 s (1,773 irreducible k-points) on 4 vCPUs (AMD EPYC), summing to 45 s.", "BoltzTraP2, band interpolation and Boltzmann transport (9 atoms, 5 bands, 5,466 irreducible k-points): 93 s on 32 vCPUs (Intel Xeon).", "Together these used 2.3 vCPU-hours."]}}